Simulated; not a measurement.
{"property": "binding of a point defect to a dislocation", "host": "CdTe", "host_structure": "zinc-blende", "dislocation": "30° Shockley partial", "burgers_vector": "1/6⟨112⟩, 2.68 Å long", "line": "⟨110⟩", "glide_plane": "{111}", "core": "Te core", "form": "another bonding, which relaxed from the start 'glide set, with its core atoms paired along the line'", "defect": "Cd vacancy", "series": ["Substitutes for Cd, and its vacancy, at the 30° Shockley partial (Te core) in CdTe, by defect", "Cd vacancy at the dislocations of CdTe, by dislocation"], "definition": "The defect's energy in the perfect crystal less that at its best place found at the core, each over the same cell without it, so that a positive value means attraction. The defect is defined by the atoms added and removed, and may take any shape. The main value has the Fermi level 57% of the way up each method's own gap, which is about as near to the middle as the clean cores stay neutral in HSE06, and on each side the charge that HSE06 makes stable there, among those found. The cores' own bands keep their filling.", "cell": "A periodic cell of 576 atoms, 18.5 Å long along the line, has two straight dislocations of opposite sign, joined by a ribbon of intrinsic stacking fault. Each lies 22 Å from the nearest other, and the cell was strained to cancel its mean stress, except along the line. The two cores are chemically unlike, and can carry opposite charges, which shifts each one's electrostatic potential. One dislocation takes the defect.", "method": "Plane-wave PAW DFT in our DFT code, at 0 K, with no vibrations or spin–orbit coupling. Every run has a cutoff of 330 eV (the middle of its fade, and below the program's default for many elements), with our DFT code's larger frozen core for Cd and Te, and Gaussian smearing of 0.01 eV. r²SCAN relaxed the structures, at its own lattice. The values in HSE06 and a dielectric-dependent r²SCAN hybrid (13.3% exact exchange, which is 1/ε∞ in r²SCAN) are single points on those. Each supercell's energy follows our DFT code's search for lower electronic states, magnetic ones included. The reference is a perfect supercell of 576 atoms with the same length along the line. Forces are under 0.02 eV/Å, at the k-point (¼, ¼, ¼). Charged cells have Kumagai and Oba's correction, with r²SCAN's static permittivity (a mean of 10.7), and the two cells are aligned by the potential at the atoms farthest from the cores. A charge counts only where our own test finds its carriers bound to the defect, and not spread through the cell or along a core. A carrier that only a hybrid's own relaxation would trap is missed.", "search": "At the core the learned potential PET-MAD made 62 relaxations, from unlike sites and from random leaps. At each charge of the main search another learned potential relaxed 42 starts. In 128 more in all, a neighbour had filled the vacancy. DFT relaxed 49 structures: the lowest of those and some sites picked for their strain or bonding, and at other charges its own lowest and some with a bond opened, and some for their likeness to the crystal's best. The perfect crystal was searched likewise, with 13 in DFT.", "known_errors": "This kind of calculation missed its small check against measurements. In Si, r²SCAN binds neutral O 44% and neutral B 90% more strongly than measured, and neutral Au 53% more weakly, though measurements average over sites. A weaker check of sites, mostly against images of nitride alloys, passed with 9 of 10: in eight cases in GaN, AlN and diamond (four from one experiment) r²SCAN puts the solute on the observed side of the core, as its size alone would, and in GaN it picks the dislocation that gathers more Al, but not the one that gathers more Mg. Binding energies in other hosts, and the charge levels, are unchecked. In 15 repeats, a cell with 1.8 times the atoms changed r²SCAN's binding by 0.025 eV (3%) on average, and by up to 0.08 eV (20%) for a charged dopant in GaAs. In 5, a longer line changed it by 0.016 eV (1%) on average. In 29 random cases, two searches from different seeds, one twice as wide and neither with exchanges of atoms, gave main values within 0.05 eV in 25. For a vacancy and an interstitial in SiC they differed by 0.6 and 0.7 eV (19 and 66%). In 6 cases the energy at some charge differed by over 0.1 eV, so the other charges and the levels are less sure. On 67 bindings in 14 semiconductors, r²SCAN in VASP differed by 0.024 eV (2%) on average, and at most by 0.18 eV (43%), for Cu in InP. That leaves out five in which VASP ended in another spin state, and those in which it gave no value. In 58 tests of r²SCAN, PBEsol and RPBE on small cells, these settings gave forces within 0.5% of those at 600 eV with the default cores.", "charge": {"at_the_core": 0, "in_the_perfect_crystal": -2}, "binding_energy_eV": {"r²SCAN": 0.61, "HSE06": 0.89, "dielectric-dependent r²SCAN hybrid": 0.66}, "by_charge": {"+3": {"r²SCAN at the core": "1 Te at 2.41 Å from the defect's middle, 1.0 μB, but not stable while the clean core is neutral, so the core itself may hold these carriers", "r²SCAN in the perfect crystal": "not calculated"}, "+2": {"r²SCAN at the core": "3 Te at 2.10–2.30 Å from the defect's middle, 0.0 μB, but not stable while the clean core is neutral, so the core itself may hold these carriers", "r²SCAN in the perfect crystal": "1 Te + 3 Cd at 3.54–3.57 Å from the defect's middle, 0.0 μB"}, "+1": {"r²SCAN at the core": "2 Te + 1 Cd at 1.97–2.83 Å from the defect's middle, 1.0 μB, but not stable while the clean core is neutral, so the core itself may hold these carriers", "r²SCAN in the perfect crystal": "not calculated"}, "0": {"r²SCAN at the core": "4 Te at 2.59–2.96 Å from the defect's middle, 0.0 μB", "r²SCAN in the perfect crystal": "4 Te at 2.18–2.62 Å from the defect's middle, 0.0 μB", "binding_eV": {"r²SCAN": 1.5, "HSE06": 1.53}}, "−1": {"r²SCAN at the core": "4 Te at 2.51–2.73 Å from the defect's middle, 1.0 μB, and metastable, as freeing carriers to a band gains 0.44 eV", "r²SCAN in the perfect crystal": "4 Te at 2.54–2.59 Å from the defect's middle, 1.0 μB"}, "−2": {"r²SCAN at the core": "4 Te at 2.49–2.79 Å from the defect's middle, 0.0 μB", "r²SCAN in the perfect crystal": "4 Te at 2.55 Å from the defect's middle, 0.0 μB"}}, "charge_levels": {"about": "Transitions between the charges that count, in eV above the perfect crystal's valence edge, so with no shallow, hydrogen-like ones. HSE06 has only the charges that r²SCAN makes stable in or near its gap, at the core or in the crystal. The core's are given only within the window in which the clean core stays neutral, as judged by the clean array's bands and by opening or forming a bond to trap two carriers, with like trials of one. Here it's narrowed by a deeper trap, which separate runs found by relaxing a guest's charged form without the guest.", "r²SCAN": {"crystal's_gap": 1.17, "in_the_perfect_crystal": {"+2/0": 0.05, "0/−1": 0.14, "−1/−2": 0.3}, "window": [0.55, 1.12], "at_the_core": "none found", "binding_eV_with_the_Fermi_level_at_the_window's_ends": [0.84, -0.3]}, "HSE06": {"crystal's_gap": 1.52, "in_the_perfect_crystal": {"+2/0": 0.34, "0/−2": 0.54}, "window": [0.86, 1.46], "at_the_core": "none found", "binding_eV_with_the_Fermi_level_at_the_window's_ends": [0.9, -0.3]}}, "by_place": {"about": "r²SCAN's binding at each unlike place that it relaxed, with the charge −2 there and in the perfect crystal. It leaves out 5 where the defect didn't hold that charge or the other dislocation changed, which may be lower.", "columns": ["x from the core's middle (Å)", "y", "the clean site's volume (% over the crystal's)", "nearest atoms", "binding (eV)"], "rows": [[12.6, -10.8, 0.0, "4 Te at 2.54–2.55 Å from the defect's middle", 0.01, "between the dislocations"], [2.5, 4.2, 3.2, "4 Te at 2.49–2.79 Å from the defect's middle"], [2.5, 4.3, 1.2, "4 Te at 2.50–2.78 Å from the defect's middle"], [-1.6, 4.2, 1.9, "4 Te at 2.51–2.80 Å from the defect's middle"], [-0.7, 0.4, -3.2, "4 Te at 2.04–3.16 Å from the defect's middle"]]}, "structures_in_r²SCAN": {"about": "Of the main states. Atoms are given in Å from the middle of the defect, with z along the line, and at the core y normal to {111}. The crystal's nearest neighbours are 2.84 Å apart.", "clean_core": {"period_ang": 9.27, "in_9.27_ang_of_line": {"rings_of_3_4_5_or_7_atoms": {"4": 1}, "atoms_without_their_four_usual_neighbours": {"Te bonded to 3 Cd": 2}}, "shortest_and_longest_bonds_ang": {"Cd–Te": [2.76, 2.94]}, "least_and_greatest_bond_angle_deg": [84, 134]}, "at_the_core": {"ang_from_the_core's_middle": 3.7, "side": "level with its middle", "nearest_atoms": "4 Te at 2.59–2.96 Å from the defect's middle", "moment_added_to_the_cell_muB": 0.0, "atoms": ["Te -1.81 -0.76 1.70", "Te 0.16 2.74 -0.52", "Te 1.79 -0.55 -2.07", "Te 1.95 -0.75 2.10", "Cd -1.82 -3.49 0.77", "Cd -1.12 3.83 1.67", "Cd 2.09 -3.31 -2.07", "Cd 0.87 0.16 4.48", "Cd -4.40 0.26 1.23", "Cd 0.74 0.24 -4.53", "Te -0.61 -4.27 -1.74", "Cd 2.73 3.85 -0.40", "Cd 2.24 -3.45 2.60", "Cd -1.08 3.93 -2.74", "Te -1.87 -0.92 4.49", "Cd 4.43 0.20 -2.41", "Te 0.26 2.96 4.12", "Cd 4.55 0.17 2.23"]}, "in_the_perfect_crystal": {"nearest_atoms": "4 Te at 2.55 Å from the defect's middle", "ang_off_its_site": 0.0, "host_atoms_that_moved_over_0.3_bonds": 0, "moment_added_to_the_cell_muB": 0.0, "charge_correction_eV": 0.24, "atoms": ["Te 1.20 -0.84 -2.08", "Te 1.20 -0.85 2.08", "Te 0.00 2.55 0.00", "Te -2.41 -0.85 0.01", "Cd 1.34 -3.60 -2.32", "Cd -2.68 -3.61 0.00", "Cd 2.51 3.73 0.00", "Cd -3.93 -0.06 -2.17", "Cd 3.84 -0.06 2.32", "Cd -1.25 3.73 2.18", "Cd -1.26 3.73 -2.18", "Cd 1.34 -3.61 2.33", "Cd 3.85 -0.06 -2.33", "Cd 0.09 -0.06 -4.50", "Cd -3.94 -0.06 2.18", "Cd 0.09 -0.06 4.50"]}}, "run_times": ["r²SCAN relaxation of the host alone in the dipole's cell, with a search for lower electronic states, in our DFT code (576 atoms): 81 s on one H200.", "a search of a defect's sites and shapes, with the learned potential PET-MAD, 2 runs (576 atoms): 225 to 239 s each on 16 vCPUs (AMD EPYC, Intel Xeon).", "r²SCAN relaxation of the defect in the dipole's cell, with a search for lower electronic states, in our DFT code, 49 runs (575 atoms): 67 to 191 s each on one H100.", "relaxations with a learned potential, and not DFT, 18 runs (575 atoms): 2 to 15 s each on one shared H100.", "HSE06 single point of the defect in the dipole's cell, with a search for lower electronic states, in our DFT code, 4 runs (575 atoms): 176 to 186 s each on one H100.", "HSE06 single point of the host alone in the dipole's cell, with a search for lower electronic states, in our DFT code (576 atoms): 143 s on one H200.", "r²SCAN relaxation of carriers that the clean core traps, in the dipole's cell, with a search for lower electronic states, in our DFT code, 7 runs (576 atoms): 87 to 180 s each on one H100.", "HSE06 single point of carriers that the clean core traps, in the dipole's cell, with a search for lower electronic states, in our DFT code, 3 runs (576 atoms): 159 to 165 s each on one H100.", "r²SCAN relaxation of the host after the guest has left, in the dipole's cell, with a search for lower electronic states, in our DFT code, 2 runs (576 atoms): 91 to 116 s each on one H100.", "dielectric-dependent r²SCAN hybrid single point of the defect in the dipole's cell, with a search for lower electronic states, in our DFT code (575 atoms): 245 s on one H100.", "dielectric-dependent r²SCAN hybrid single point of the host alone in the dipole's cell, with a search for lower electronic states, in our DFT code (576 atoms): 204 s on one H200.", "r²SCAN relaxation of the host alone in the perfect supercell, with a search for lower electronic states, in our DFT code (576 atoms): 61 s on one H100.", "r²SCAN relaxation of the defect in the perfect supercell, with a search for lower electronic states, in our DFT code, 13 runs (575 atoms): 65 to 539 s each on one H100.", "HSE06 single point of the defect in the perfect supercell, with a search for lower electronic states, in our DFT code, 4 runs (575 atoms): 174 to 282 s each on one H100.", "HSE06 single point of the host alone in the perfect supercell, with a search for lower electronic states, in our DFT code (576 atoms): 135 s on one H200.", "dielectric-dependent r²SCAN hybrid single point of the defect in the perfect supercell, with a search for lower electronic states, in our DFT code (575 atoms): 250 s on one H100.", "dielectric-dependent r²SCAN hybrid single point of the host alone in the perfect supercell, with a search for lower electronic states, in our DFT code (576 atoms): 201 s on one H200."]}